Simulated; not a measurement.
{"molecule": "dmamp", "what": "The cross section and rate for the ionisation of 1-dimethylamino-2-methyl-2-propoxyl radical by electrons, with its polarisability, in the gas", "formula": "C6H14NO", "smiles": "CN(C)CC(C)(C)[O]", "about": "Each species is calculated as one molecule in vacuum, in its lowest form found. Molecules are chosen to fill series, and some have never been made.", "method": {"structure": "The lowest form found of the neutral, a doublet, from starts that the learned potential OrbMol-v2 proposed. It was relaxed in ωB97X-D3(BJ), in PySCF.", "cross_section": "The binary-encounter-Bethe (BEB) model of Kim and Rudd (Phys. Rev. A 50, 3954), a formula with no fitted constant, on the binding and kinetic energies of Hartree–Fock orbitals from PySCF 2.15.1. Those are in def2-TZVP. The level with the largest share (78%) of the orbital that ωB97X-D3(BJ)'s ion lacks is moved to ωB97M-V's vertical ionisation energy, as is any that lies above that, and the others keep Hartree–Fock's energies, which are often too deep. The rates depend strongly on those levels, so they're rougher than the peak. It's the total over all the ions that a collision gives, but leaves out excitation followed by autoionisation. Orbitals of like energies are listed together.", "on_G₀W₀'s_levels": "The same sum, on ωB97X-D3(BJ)'s orbitals in that basis, with their binding energies from PySCF's G₀W₀ (density-fitted, by analytic continuation), and with no level moved. Each estimates a band of the photoelectron spectrum, without spin–orbit coupling, though beyond about 20 eV a real band often breaks up into satellites. Levels that DFT puts deeper than 40 eV only keep DFT's energies, and are marked so. A level's make-up is Löwdin's, in the free atoms' orbitals. Each spin has levels of its own, which only roughly stand for the ion's multiplets.", "dipole_and_polarisability": "ωB97M-V without its VV10 term, in PySCF, with all electrons in x2c-TZVPPall and diffuse functions. The polarisability is the electronic part alone, from the dipole in small static fields."}, "checks_against_measurements": ["On 13 measured peak cross sections of main-group molecules (etchants, CO2 and halides of Si, Ga, Ge and Sn), BEB on Hartree–Fock's levels is off by a mean of 1.54 Å² (20.6%), and it misses the limits that were set beforehand (20% in values, 50% in their differences, and 85% of those with the right sign). Its mean signed error is -9.8%, and its largest is 3.71 Å². Its differences between related molecules are 38% off, and 10 of the 11 that are clearly not zero have the right sign. On those 13, BEB on G₀W₀'s levels is off by 22.7%, and misses the limits too. On 7 more (alcohols, oxides of nitrogen and C2H2), which are too few to judge, the two are off by 12.5% and 20.6%, or 16.1% and 19.5% with a rough value for SiMe4.", "The rates, and the cross sections away from the peak, aren't checked.", "On 240 measured photoelectron bands up to 20 eV, of 50 small closed-shell molecules with no metal (matched in order), G₀W₀ is off by a mean of 0.24 eV (1.6%) and at most 1.0 eV, which passes the limit of 3% that was set beforehand. On 58 measured first bands of closed shells, many with heavy atoms, G₀W₀ is off by a mean of 0.15 eV (1.3%) and at most 0.5 eV, which passes the limit of 3% that was set beforehand. Radicals' aren't checked.", "On 16 measured polarisabilities (of hydrides, halides, three metallocenes and OsO4), ωB97M-V is off by a mean of 0.31 Å³ (3.6%), which passes the limit of 6% that was set beforehand, as do its trends. It had no case like this one, so this counts as unchecked."], "vertical_ionisation_energy_eV": {"ωB97M-V": 7.88, "PBE0-D3(BJ)": 7.71, "r²SCAN-D4": 7.63, "B2GP-PLYP-D3(BJ)": 7.83, "CCSD(T)": 7.95}, "Hartree–Fock_orbitals_[binding_eV,kinetic_eV,electrons]": [[9.0, 46.0, 1], [9.2, 44.7, 1], [11.4, 53.5, 1, "moved to the ionisation energy"], [12.0, 49.5, 1], [12.9, 40.6, 1], [13.2, 33.9, 1], [13.8, 36.0, 4], [14.0, 31.9, 1], [14.0, 33.7, 3], [14.5, 35.0, 2], [14.7, 32.6, 1], [14.8, 29.0, 3], [15.7, 28.3, 2], [16.4, 35.1, 3], [16.7, 39.5, 2], [17.5, 30.8, 2], [17.8, 30.8, 1], [17.8, 34.2, 2], [18.9, 46.9, 1], [20.1, 45.1, 1], [20.6, 46.2, 1], [22.2, 39.4, 2], [25.6, 36.5, 4], [26.1, 36.3, 2], [27.9, 42.4, 1], [28.5, 40.3, 1], [33.4, 48.5, 2], [35.2, 62.8, 1], [38.4, 74.2, 1], [306.0, 436.0, 12], [423.0, 601.8, 2], [560.1, 794.5, 2]], "BEB_cross_section_Å²": {"8 eV": 0.0094, "10 eV": 0.3, "12 eV": 0.732, "15 eV": 1.8, "20 eV": 5.52, "30 eV": 11.7, "50 eV": 17.3, "70 eV": 18.8, "100 eV": 18.6, "200 eV": 15.0, "500 eV": 8.94, "1000 eV": 5.45}, "its_peak": {"eV": 80, "Å²": 18.9}, "BEB_rate_coefficient_for_Maxwellian_electrons_m³_per_s": {"kT = 2 eV": {"value": 4.3e-16, "with_the_methods'_highest_and_lowest_ionisation_energies": [4.3e-16, 4.7e-16]}, "kT = 3 eV": {"value": 3.2e-15, "with_the_methods'_highest_and_lowest_ionisation_energies": [3.1e-15, 3.3e-15]}, "kT = 5 eV": {"value": 2.1e-14, "with_the_methods'_highest_and_lowest_ionisation_energies": [2.1e-14, 2.1e-14]}, "kT = 10 eV": {"value": 1.2e-13, "with_the_methods'_highest_and_lowest_ionisation_energies": [1.2e-13, 1.2e-13]}}, "on_G₀W₀'s_levels": {"G₀W₀_levels_[binding_eV,kinetic_eV,electrons,make-up]": [[8.2, 48.5, 1, "54% N 2p"], [8.4, 47.3, 1, "58% N 2p"], [9.3, 60.3, 1, "73% O 2p, 20% C 2p"], [9.9, 60.4, 1, "69% O 2p, 24% C 2p"], [11.0, 55.5, 1, "47% O 2p, 28% C 2p"], [12.3, 36.7, 1, "58% C 2p, 25% H 1s"], [12.7, 35.6, 2, "58% C 2p, 30% H 1s"], [12.8, 43.8, 1, "45% C 2p, 26% O 2p"], [12.9, 36.3, 1, "52% C 2p, 32% H 1s"], [13.1, 42.0, 1, "45% C 2p, 27% H 1s"], [13.3, 34.2, 5, "54% C 2p, 32% H 1s"], [13.7, 33.5, 1, "55% C 2p, 32% H 1s"], [14.0, 29.5, 3, "58% C 2p, 34% H 1s"], [14.3, 31.5, 1, "53% C 2p, 31% H 1s"], [14.9, 30.5, 3, "58% C 2p, 27% H 1s"], [14.9, 35.0, 2, "55% C 2p, 20% H 1s"], [15.2, 36.6, 1, "51% C 2p"], [16.1, 31.2, 2, "53% C 2p, 20% H 1s"], [16.3, 36.2, 1, "51% C 2p"], [16.5, 30.8, 3, "51% C 2p, 22% H 1s"], [18.0, 43.3, 2, "32% C 2p, 22% H 1s"], [19.9, 39.6, 2, "31% C 2p, 30% H 1s"], [22.6, 37.1, 3, "47% C 2s, 30% H 1s"], [23.1, 38.1, 3, "45% C 2s, 28% H 1s"], [24.4, 42.9, 2, "46% C 2s"], [28.7, 51.1, 2, "40% N 2s, 24% C 2s"], [29.7, 61.5, 1, "45% O 2s, 26% C 2s"], [30.8, 68.5, 1, "57% O 2s, 20% C 2s"], [280.1, 435.5, 12, "99% C 1s", "DFT's"], [392.4, 601.4, 2, "100% N 1s", "DFT's"], [522.7, 793.8, 2, "100% O 1s", "DFT's"]], "BEB_cross_section_Å²": {"10 eV": 0.302, "12 eV": 0.847, "15 eV": 2.51, "20 eV": 7.12, "30 eV": 14.1, "50 eV": 20.0, "70 eV": 21.4, "100 eV": 21.0, "200 eV": 16.8, "500 eV": 9.93, "1000 eV": 6.03}, "its_peak": {"eV": 76, "Å²": 21.5}, "BEB_rate_coefficient_for_Maxwellian_electrons_m³_per_s": {"kT = 2 eV": 5.2e-16, "kT = 3 eV": 4e-15, "kT = 5 eV": 2.6e-14, "kT = 10 eV": 1.4e-13}, "agreement": "Its first level, at 8.23 eV, is 4% above ωB97M-V's vertical ionisation energy. Its peak is 14% above that on Hartree–Fock's levels, and its rate at kT = 3 eV is 26% above theirs."}, "in_ωB97M-V": {"dipole_moment_D": 2.26, "mean_polarisability_Å³": 14.6}, "atoms_in_ωB97X-D3(BJ)_Å": "C 0.000 0.000 0.000; N -1.010 0.760 -0.709; C -0.747 0.930 -2.121; C -2.373 0.583 -0.358; C -3.144 -0.779 -0.794; C -4.604 -0.558 -0.349; C -2.537 -2.010 -0.103; O -3.050 -0.836 -2.140; H 0.181 -1.004 -0.430; H 0.956 0.549 -0.023; H -0.296 -0.126 1.052; H -1.416 1.698 -2.538; H -0.918 -0.008 -2.690; H 0.294 1.256 -2.269; H -2.965 1.397 -0.801; H -2.484 0.615 0.738; H -5.025 0.331 -0.841; H -5.210 -1.431 -0.635; H -4.671 -0.434 0.743; H -2.445 -1.868 0.986; H -1.548 -2.242 -0.519; H -3.187 -2.882 -0.278", "run_times": ["ωB97X-D3(BJ) relaxations of a neutral species, with its vibrations, and its single points in four functionals and with spin–orbit coupling, and its ions at that structure, its Hartree–Fock orbitals and its dipole in small fields, in PySCF (22 atoms): 1,934 s on 8 vCPUs (AMD EPYC).", "ωB97X-D3(BJ) single points of a neutral and its cation, with the neutral's Hartree–Fock orbitals and G0W0 levels, in PySCF (22 atoms): 220 s on 8 vCPUs (Intel Xeon)."]}